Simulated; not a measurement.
{"formula": "BaPd(NO2)4·H2O", "space_group": "P2_1/c", "property": "spin–orbit splittings at the band edges", "method": {"name": "r²SCAN with spin–orbit coupling", "program": "dft", "known_error": "In our tests on 11 semiconductors with no atom heavier than tellurium, r²SCAN's split-off energies were typically 5% under the measured ones (in Carrier and Wei, arXiv:cond-mat/0403409), while its gaps are usually too narrow, and its spin splittings have had only one test against measurement (Sakano et al., arXiv:1205.3005)."}, "notes": ["The bands, and so the gap, were made self-consistent with spin–orbit coupling, with no atom moved.", "The crystal has an inversion, which with time reversal keeps every level twofold, so no band's spins are split.", "Coordinates of k are in the reciprocal axes of the conventional cell.", "The remaining notes are on the crystal's structure and ground state.", "In our tests on compounds of Rh, Ir, Pd, Pt or Au with oxygen or a halogen, the gap in r²SCAN was typically 30 to 50% narrower than HSE06's, which may itself be too wide."], "caution": "The crystal's structure or ground state is in some doubt; see the notes after the results.", "structure": {"cell": {"a": 10.621, "b": 7.545, "c": 14.119, "beta": 128.98}, "sites": [["Ba", "4e", 0.1953, 0.0861, 0.3162], ["Pd", "4e", 0.3685, 0.6036, 0.2465], ["N", "4e", 0.1694, 0.588, 0.2371], ["N", "4e", 0.2429, 0.5246, 0.0693], ["N", "4e", 0.4352, 0.1196, 0.2468], ["N", "4e", 0.4919, 0.1972, 0.0799], ["H", "4e", 0.0882, 0.0491, 0.9794], ["H", "4e", 0.1472, 0.6311, 0.4713], ["O", "4e", 0.055, 0.5515, 0.4264], ["O", "4e", 0.1102, 0.7246, 0.2441], ["O", "4e", 0.1015, 0.0548, 0.7206], ["O", "4e", 0.1933, 0.1282, 0.5354], ["O", "4e", 0.2317, 0.6315, -0.0025], ["O", "4e", 0.3219, 0.0135, 0.1854], ["O", "4e", 0.3737, 0.1156, -0.0052], ["O", "4e", 0.4338, 0.2326, 0.3095], ["O", "4e", 0.4811, 0.6501, 0.9374]], "relaxed_in": "r²SCAN", "starting_structure": "a calculated one from the Materials Project"}, "values": {"r²SCAN_gap_without_the_coupling_eV": 2.38, "r²SCAN_gap_with_the_coupling_eV": 2.36, "valence_top_at": "near k = (0.33, 0, −0.17)", "conduction_bottom_at": "near k = (0.04, 0, −0.21)", "valence_spin_splitting_meV": 0, "valence_spin_splitting_coefficient_α_eV_Å": 0, "conduction_spin_splitting_meV": 0, "conduction_spin_splitting_coefficient_α_eV_Å": 0}, "ground_state": {"method": "r²SCAN", "program": "dft", "energy_above_hull_meV_per_atom": 90, "magnetic_order": "none"}, "notes_on_the_results": {"notes": ["Without the coupling, neither edge is a threefold level that lies clear of the other bands, so no split-off energy is given.", "The remaining notes are on the crystal's structure and ground state.", "The crystal's relaxation moved far from the starting structure."]}, "run_times": {"this_property": ["r²SCAN+SOC single point with band energies (68 atoms, 12 k-points, with a search for the band edges over many further k-points): 85 s on 16 vCPUs (Intel Xeon)."]}}